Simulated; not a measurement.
{"formula": "MgMn2O4", "space_group": "Cc", "property": "band gap", "method": {"name": "HSE06, without phonons or spin–orbit coupling", "program": "dft", "known_error": "In our tests on 44 magnetic insulators of 3d metals, HSE06 missed the measured gap, mostly an edge of absorption, by 0.7 eV on average, and was usually too wide."}, "notes": ["Whether the gap is direct is judged in the zone of the magnetic cell, which is twice as large as the crystal's primitive cell and folds its bands.", "The remaining notes are on the crystal's structure and ground state.", "r²SCAN+U can choose the wrong magnetic order, or give one to a crystal that really has none."], "values": {"band_gap_eV": 2.22, "gap_type": "direct", "least_direct_gap_eV": 2.22, "sizes_of_the_largest_moments_within_atomic_spheres_μB": {"Mn": 3.98, "O": 0.13}}, "structure": {"cell": {"a": 10.319, "b": 5.973, "c": 10.408, "beta": 110.48}, "sites": [["Mg", "4a", 0, 0.2437, 0], ["Mg", "4a", 0.0737, 0.2493, 0.6878], ["Mn", "4a", 0.1493, 0.2563, 0.3767], ["Mn", "4a", 0.3249, 0.0013, 0.1879], ["Mn", "4a", 0.3253, 0.2427, 0.9384], ["Mn", "4a", 0.3253, 0.4995, 0.6881], ["O", "4a", 0.2027, 0.2169, 0.0731], ["O", "4a", 0.2153, 0.2472, 0.5858], ["O", "4a", 0.2167, 0.0208, 0.8057], ["O", "4a", 0.2195, 0.4669, 0.8098], ["O", "4a", 0.4306, 0.472, 0.0651], ["O", "4a", 0.4335, 0.018, 0.0691], ["O", "4a", 0.4348, 0.2488, 0.2933], ["O", "4a", 0.4442, 0.2153, 0.8022]], "relaxed_in": "r²SCAN+U (U = 1.7 eV on Mn)", "starting_structure": "a calculated one from the Alexandria database"}, "ground_state": {"method": "r²SCAN+U", "program": "dft", "energy_above_hull_meV_per_atom": 18, "band_gap_eV": 0.94, "magnetic_order": "antiferromagnetic"}, "notes_on_the_results": {"notes": ["The remaining notes are on the crystal's structure and ground state.", "The crystal lies 18 meV per atom above another structure of this formula, a measured one (COD 1528844) in space group I4_1/amd."]}, "run_times": {"this_property": ["HSE06 single point with band energies (56 atoms, 12 k-points, bands at 5 k-points, spin-polarised): 3.8 min on 32 vCPUs (Intel Xeon)."]}}